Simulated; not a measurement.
{"formula": "TlSbH2Cl8", "space_group": "P-1", "property": "effective masses", "method": {"name": "r²SCAN+rVV10 without spin–orbit coupling or phonons, as the bare bands' conductivity masses, averaged over each edge's carriers at 300 K", "program": "The DFT code and BoltzTraP2 26.3.1"}, "notes": ["A carrier's mass is the harmonic mean over directions.", "The distance to the next band is the least at one k-point, among the states within 0.1 eV of the edge.", "Coordinates of k are in the reciprocal axes of the conventional cell.", "The remaining notes are on the crystal's structure and ground state.", "Without spin–orbit coupling, the gap in r²SCAN+rVV10 of a halide of Tl or Pb is typically about 10% too narrow."], "caution": "Some of these results are doubtful; see the notes after them.", "structure": {"cell": {"a": 6.207, "b": 6.126, "c": 8.797, "alpha": 80.16, "beta": 75.56, "gamma": 77.74}, "sites": [["Tl", "1a", 0, 0, 0], ["Sb", "1b", 0, 0, 0.5], ["H", "2i", 0.2849, 0.543, 0.7348], ["Cl", "2i", 0.2442, 0.0939, 0.6406], ["Cl", "2i", 0.2385, 0.643, 0.4747], ["Cl", "2i", 0.2206, 0.1541, 0.2552], ["Cl", "2i", 0.3009, 0.4908, 0.8818]], "relaxed_in": "r²SCAN+rVV10", "starting_structure": "a calculated one from the Alexandria database"}, "values": {"electron_mass_mₑ": 5.3, "electron_masses_by_direction_mₑ": {"along [1−10]": 2.0, "along [110]": 20, "normal to the ab plane": 47}, "electron_density_of_states_mass_mₑ": 8.1, "effective_density_of_conduction_states_at_300_K_per_cm3": 5.8e+20, "conduction_bottom_at": "zone-boundary point k = (0.5, 0.5, 0.5)", "distance_to_the_next_conduction_band_eV": 2.44, "hole_mass_mₑ": 1.6, "hole_masses_by_direction_mₑ": {"at 8° from c": 0.6, "at 8° from the normal to the bc plane": 5.2, "at 7° from the normal to the ac plane": 22}, "hole_density_of_states_mass_mₑ": 4.9, "effective_density_of_valence_states_at_300_K_per_cm3": 2.7e+20, "valence_top_at": "near k = (0, 0.3, 0.5)", "distance_to_the_next_valence_band_eV": 0.02}, "ground_state": {"method": "r²SCAN+rVV10", "program": "dft", "energy_above_hull_meV_per_atom": 33, "magnetic_order": "none"}, "notes_on_the_results": {"notes": ["HSE06 puts the valence top at zone-boundary point k = (0, 0.5, 0.5), so the holes' masses may differ from these.", "The remaining notes are on the crystal's structure and ground state.", "The crystal's relaxation moved far from the starting structure."], "on_the_method": {"known_error": "We have no test on bands as narrow as its electrons', whose masses depend strongly on the functional, and whose real carriers often hop as small polarons, while in our tests the holes' masses of nine semiconductors were 13% off HSE06's."}}, "run_times": {"this_property": ["r²SCAN+rVV10 single point with band energies, 5 runs (12 atoms, 32 k-points): from 7 s (bands at 269 k-points) to 25 s (bands at 320 k-points) on 16 vCPUs, summing to 58 s.", "r²SCAN+rVV10 single point with band energies (12 atoms, 32 k-points, bands at 1 k-point): 10 s on 4 vCPUs (Intel Xeon).", "BoltzTraP2, band interpolation and Boltzmann transport (12 atoms, 5 bands, 616 irreducible k-points): 8 s on 4 vCPUs (AMD EPYC).", "Together these used 17 vCPU-minutes."]}}